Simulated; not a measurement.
{"formula": "CuSe", "space_group": "Cmcm", "property": "optical response and colour of a metal", "method": {"name": "r²SCAN", "program": "dft", "known_error": "In our tests on 21 metals, its reflectance near 633 nm missed the measured one by 4 percentage points in the median, but by 19 to 28 in copper, TiN and AuAl₂, and in an earlier test by 38 in VN."}, "notes": ["The spectrum is that of independent particles, without local fields or spin–orbit coupling. The free electrons' damping isn't calculated, but taken as 0.1 eV. The transitions between bands are smeared by 0.1 eV, and their lifetimes, which would smooth peaks and dips, are left out.", "r²SCAN puts the filled d bands of Cu too high, so any transitions from them begin too low, in a true metal by some tenths of an eV.", "The lowest plasmon is taken as the first energy at which ε₁ rises through zero with an ε₂ under 2, or under 5 if that zero is sharp. The strongest peak of energy loss can lie far higher.", "The remaining notes are on the crystal's structure and ground state.", "A real form can lie above another if it is made at high pressure or temperature. DFT can also misrank two forms, as r²SCAN puts rutile above anatase, and hcp Co above bcc."], "values": {"unscreened_plasma_energy_of_free_electrons_eV": 3.23, "least_unscreened_plasma_energy_over_polarisations_eV": 1.36, "polarisation_of_plasmon_and_onset": "along a", "lowest_plasmon_eV": 1.75, "interband_onset_eV": null, "width_of_clear_window_above_plasmon_eV": 0.0, "reflectance_percent": {"450 nm": 23, "550 nm": 34, "633 nm": 26, "650 nm": 25}, "permittivity_at_633_nm": {"ε1": 7.5, "ε2": 7.9}, "dip_in_reflectance": {"wavelength_nm": 660, "reflectance_percent": 25}, "interband_ε2": {"0.5 eV": 20, "0.75 eV": 8.5, "1 eV": 5.2, "1.25 eV": 5.2, "1.5 eV": 3.6, "2 eV": 8.4, "3 eV": 3.3, "5 eV": 8.0}, "colour_CIELAB": {"L*": 63, "a*": -12, "b*": 10, "C*": 16}, "sunlight_absorbed_by_an_opaque_piece_percent": 60, "daylight_through_a_10_nm_film_percent": 52, "width_of_hyperbolic_range_eV": 0.5, "absorption_of_a_small_sphere_in_water_um2_per_um3": {"400 to 700 nm": 18, "700 to 1350 nm": 17}, "mean_interband_ε2_from_800_to_2500_nm": 7.0}, "structure": {"cell": {"a": 3.933, "b": 6.993, "c": 17.148}, "sites": [["Cu", "4c", 0, 0.081, 0.25], ["Cu", "8f", 0, 0.1522, 0.6112], ["Se", "4c", 0, 0.7538, 0.25], ["Se", "8f", 0, 0.4857, 0.5699]], "relaxed_in": "r²SCAN", "starting_structure": "a calculated one from the Materials Project"}, "ground_state": {"method": "r²SCAN", "program": "dft", "energy_above_hull_meV_per_atom": 19, "magnetic_order": "none"}, "notes_on_the_results": {"notes": ["A reflectance is a flat surface's at normal incidence, and the colour is that of its mirror reflection in daylight. They and ε are means over polarisations. The film is free-standing, and the sunlight is AM1.5G. The sphere is far smaller than the wavelength, and a value for a range is a mean over photon energy. The dip is the lowest clear local minimum from 390 to 750 nm, and its place is only rough.", "The crystal is so anisotropic that the film is calculated from the whole tensor of ε, and not from its mean. The film's value is the daylight that passes through flat grains which are much wider than the wavelength, averaged over all their orientations, for unpolarised light that falls face on. A single crystal 10 nm thick would pass 39 to 65%, depending on its orientation. A film whose grains are far smaller than its thickness would pass 47%, by Bruggeman's effective medium. We haven't tested either model of the grains against a measured film, and grains of a size between them can give a value outside both.", "The free electrons' plasma energy is 3.23 eV (3.9 along a, 3.7 along b and 1.4 along c). The plasmon is given for light polarised along a, where the crystal conducts best. With the transitions between bands, the lowest plasmon lies at 1.75 eV, where that polarisation's ε₁ rises through zero and ε₂, with the free electrons' part, is 2.0. By axis, the lowest plasmons are: 1.75 eV along a, none under 8 eV (a zero at 1.56 eV is too damped) along b and none under 8 eV (a zero at 0.25 eV is too damped) along c.", "Up to 8 eV, the mean ε₂ of the transitions between bands has local peaks of 12 at 2.2 eV and 8.4 at 5.4 eV. For light polarised along a, the ε₂ of the transitions between bands is already over 1 at 0.3 eV, the lowest energy that is looked at, so no onset is given. It is over 1 at the plasmon, so no clear window, in which it would stay under 1, opens there.", "At 633 nm, by axis, ε is 2.2 + 1.8i along a, 3.4 + 4.0i along b and 17 + 18i along c. Depending on the polarisation, it reflects 10% along a, 20% along b and 48% along c, a contrast of 38 points.", "Between 0.5 and 5 eV, a small sphere of it in water absorbs with its most prominent peak at 1.45 eV, where its cross-section for each volume is 29 μm² per μm³ and ε is −3.1 + 2.7i for the polarisation that absorbs most. The sphere's plasmon needs ε₁ near −3.5 and a small ε₂.", "From 0.99 eV to 1.49 eV the crystal is hyperbolic: ε₁ is negative for one polarisation and positive for another, and in both larger in size than ε₂. The loss matters least at 1.35 eV, where ε is −4.6 + 2.8i along a, −1.8 + 5.8i along b and 10 + 6.1i along c. Its lower end is set by the positive ε₁, and just beyond it ε is 8.5 + 8.6i along c. Its upper end is set by the negative ε₁, and just beyond it ε is −2.5 + 2.6i along a.", "The remaining notes are on the crystal's structure and ground state.", "The crystal lies 19 meV per atom above another structure of this formula, one from our own calculations in space group P-3m1."]}, "run_times": {"this_property": ["r²SCAN single point with independent-particle optics (12 atoms, 363 k-points, 68 empty bands): 28 min on 4 vCPUs (AMD EPYC)."]}}